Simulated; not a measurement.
{"formula": "K2AuSb", "space_group": "Cmcm", "property": "relaxed structure and formation energy", "method": {"name": "r²SCAN+rVV10", "program": "dft", "known_error": "On compounds with a large volume per atom in our tests, it missed measured formation enthalpies by 0.06 eV per atom and volumes by 1.7% on average. Its competing phases and elements may have used one too. Put on one zero, their energies agreed within 0.13 meV per atom in nine of ten, but about one magnetic run in fifty ended in another state."}, "notes": ["A learned potential took the relaxation's first steps, and DFT finished it. No distortion of lower symmetry was looked for, except any that an order of spins or orbitals brings, so the crystal may be unstable against one.", "The values with spin–orbit coupling rest on a further run, with no atom moved. All the others leave it out.", "The hull is built from a list of measured and predicted phases of these elements, in the same method. Most of those were relaxed by a learned potential and then loosely by DFT, which in a few left the potential's cell as it was.", "In our tests the cohesive energies of 22 transition metals missed by 0.4 eV per atom on average, and a compound carries its elements' errors in proportion.", "The formation energy is relative to bcc K, fcc Au and rhombohedral Sb.", "Without spin–orbit coupling, a narrow gap in r²SCAN+rVV10 of a compound of Sb, Te, Hg or Tl can be too wide as well as too narrow."], "values": {"formation_energy_eV_per_atom": -0.583, "energy_above_hull_meV_per_atom": 0, "cohesive_energy_eV_per_atom": 2.7, "band_gap_eV": 1.19, "gap_is_direct": false, "least_direct_gap_eV": 1.28, "density_g_per_cm3": 5.01, "volume_Å3_per_atom": 32.86, "magnetic_order": "none", "formation_energy_with_spin_orbit_eV_per_atom": -0.576, "band_gap_with_spin_orbit_eV": 1.09, "least_direct_gap_with_spin_orbit_eV": 1.19, "dimensions_of_bonding": 3, "is_polar": false, "nearest_neighbours_Å": {"Au–Sb": 2.66, "K–Sb": 3.52}, "neighbours": {"K": "4 Sb (1 at 3.52, 1 at 3.58 and 2 at 3.71 Å), 7 K at 3.53 to 4.26 Å and 4 Au (2 at 3.54 and 2 at 4.01 Å)", "Au": "2 Sb at 2.66 Å (180° apart), 2 Au at 3.23 Å and 8 K (4 at 3.54 and 4 at 4.01 Å)", "Sb": "2 Au at 2.66 Å (75° apart) and 8 K (2 at 3.52, 2 at 3.58 and 4 at 3.71 Å)"}, "lowest_mixture_of_other_formulas": [{"formula": "K5AuSb2", "space_group": "R-3m", "share_of_atoms": 0.5, "formation_energy_eV_per_atom": -0.585, "structure_is_by_analogy": true}, {"formula": "K3Au3Sb2", "space_group": "R-3m", "share_of_atoms": 0.5, "formation_energy_eV_per_atom": -0.506, "structure_is_from": "the Materials Project"}], "energy_above_that_mixture_meV_per_atom": -37}, "structure": {"cell": {"a": 10.383, "b": 7.841, "c": 6.458}, "sites": [["K", "8g", 0.1701, 0.3329, 0.25], ["Au", "4a", 0, 0, 0], ["Sb", "4c", 0, 0.7308, 0.25]], "relaxed_in": "r²SCAN+rVV10", "before_relaxation": {"source": "a calculated one from the Materials Project", "space_group": "Cmcm", "cell": {"a": 10.511, "b": 7.885, "c": 6.539}, "sites": [["K", "8g", 0.1705, 0.3346, 0.25], ["Au", "4a", 0, 0, 0], ["Sb", "4c", 0, 0.7338, 0.25]]}}, "notes_on_the_results": {"notes": ["Learned potentials relaxed some other structures of this formula and put them higher, and DFT didn't calculate them. The nearest is in space group F-43m, and is estimated to lie about 270 meV per atom higher.", "The relaxed crystal is itself among the listed phases, one from the Materials Project, and the Materials Project or the COD lists a sample in its space group.", "No moments survive from a start with parallel spins.", "The band gap is indirect, from the zone-boundary point k = (1, 0, 0) to Γ. The least direct gap lies at Γ. Here k is in the reciprocal axes of the conventional cell."]}, "run_times": {"relaxation_and_ground_state": ["r²SCAN+rVV10 single point, 3 runs (8 atoms): from 7 s (3×3×3 k-mesh) to 13 s (144 k-points) on 4 vCPUs (AMD EPYC), summing to 33 s.", "r²SCAN+rVV10 relaxation (8 atoms, 36 k-points, 5 steps): 15 s on 4 vCPUs (AMD EPYC).", "r²SCAN+rVV10 single point with band energies, 2 runs (8 atoms, 36 k-points): 9 s (bands at 8 k-points) and 16 s (bands at 53 k-points) on 4 vCPUs (AMD EPYC).", "r²SCAN+rVV10+SOC single point with band energies (8 atoms, 3×3×3 k-mesh, bands at 10 k-points): 8 s on 16 vCPUs (AMD EPYC).", "Together these used 7.0 vCPU-minutes."]}}